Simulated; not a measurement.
{"material": "A free film of rhombohedral (R3) HfO2 with (111) faces, 5 layers of cations thick, in a 1×2 cell, at its crystal's own lattice, with 1 × (O²⁻ added on the polarisation's positive face and O²⁻ taken off on its negative one) in the cell", "series": [], "method": "Plane-wave PAW DFT in VASP 6.6.1, with static nuclei and a 600 eV cutoff, on a neutral periodic film of Hf40O80 with 14 Å of vacuum and a dipole correction. It was cut from the crystal's r²SCAN+rVV10 structure (indexed on a cell of 5.103, 5.103 and 5.103 Å at 88.7°, 88.7° and 88.7°), with a face of 7.132 × 14.264 Å at 60.0°. Energies are on a 1×1 k-mesh that is shifted off Γ. Levels are on a 2×1 one with Γ, which can miss a band's edge, and so are HSE06's energies, as differences from r²SCAN+rVV10's. One-shot HSE06 is HSE06's energy and levels on r²SCAN+rVV10's orbitals, without self-consistency. There is no vibrational energy, substrate or electrode. The learned potential PET-MAD, with an electrostatic term of ours, relaxed 841 arrangements of a face on 1 cut of the crystal, with the inside held, and then 57 whole films. With its steps, r²SCAN+rVV10 relaxed 7 structures, and this is the lowest. The others ended +0.29, +0.40, +0.40, +0.63, +1.57 and +1.57 eV from it. No larger cell was searched, and no other phase unless the film fell into it. Its cations were cut only as they can be in the face's smallest cell. Every atom was free, with no symmetry. The other functionals' values are single points on that structure and on its crystal's. By our own marks, a film keeps its phase if at most a twentieth of its middle layers' bonds break, as few are new, and as vectors they lie within 0.25 Å of the crystal's on average. A bond that moves by over 1.2 Å counts as broken.", "known_errors": ["We have no measured energy for this sort of ending.", "The crystals' ionisation energies in HSE06, one-shot or self-consistent, against 9 from photoemission on oxides and GaN: 7% off on average (our mark is 10%), and 3 are too large in size; the changes between them are 71% off (mark 50%), and 24 of 27 go the right way. This missed our marks.", "A search with twice the effort, from another seed, found a lower form, by over 0.02 J/m², in 3 of 34 films with an ending or moved ions that keep their phase. The largest gain was 0.09 J/m², or 8% of their mean surface energy.", "The records give the forms so found, but a film with no such start may have missed as much.", "In PBEsol, Quantum ESPRESSO's energies for each area differ from VASP's by 1.1% on average, in 82 of our bare films.", "On average over the 348 of our bare HfO2 films that had both, one-shot HSE06 differs from self-consistent HSE06 by 0.3% in the energy for each area, +0.05 eV (+0.6%) in the ionisation energy and +0.13 eV (+2.5%) in the gap.", "Another code, our DFT code, with its own PAW files, puts the polar, antipolar and tetragonal crystals' r²SCAN+rVV10 energies over the monoclinic's within 2.1 meV per cation of VASP's, and within 3.5%."], "doubts": ["Some of these results are doubtful; see the notes after them."], "thickness_at_the_crystal's_density_nm": 1.51, "r²SCAN+rVV10_phase": "Of the 106 bonds that its middle has as cut, it has broken 4, and it has made 4 new. As vectors they lie 0.39 Å from the crystal's. The coordination there is 6.8. So it has left its phase, as it was cut. Of the compound's crystals that we calculated, each turned and strained to fit, the nearest to its middle is polar orthorhombic (Pca2₁), with the atoms a root-mean-square 0.07 Å off, and the next is rhombohedral (R3), at 0.29 Å.", "energies": {"about": "The film's energy over that of its crystal, for the area of its two faces, so it's their mean.", "excess_energy_J_per_m2": {"r²SCAN+rVV10": 1.166, "r²SCAN": 0.931, "PBEsol": 0.864, "LDA": 1.065, "one-shot HSE06": 0.807, "spread_as_percent_of_the_main_value": 31}, "the_compound's_usual_phase": "monoclinic (P2₁/c)", "the_film's_energy_over_that_phase's_crystal_meV_per_cation": {"r²SCAN+rVV10": 509.8, "r²SCAN": 459.6, "PBEsol": 430.0, "LDA": 475.7, "one-shot HSE06": 432.8}, "its_own_crystal's_part_of_that_meV_per_cation": {"r²SCAN+rVV10": 189.1, "r²SCAN": 203.7, "PBEsol": 192.5, "LDA": 182.9, "one-shot HSE06": 211.0}, "energy_of_the_change_from_the_bare_film_eV": {"for": "each pair of charges", "r²SCAN+rVV10": -0.999, "r²SCAN": -0.905, "PBEsol": -1.006, "LDA": -1.031, "one-shot HSE06": -0.734, "methods_agree_on_the_sign": "yes"}}, "r²SCAN+rVV10_stress": {"about": "The film's stress beyond its crystal's, as the mean of its two faces. It's positive where a face would shrink, and x is along the cell's first axis.", "excess_stress_N_per_m": {"xx": -0.14, "yy": 3.73, "xy": -1.97}}, "r²SCAN+rVV10_polarisation": {"the_crystal's_bound_charge_by_formal_charges": "2.28 e on each face of the cell (41 μC/cm²), positive on the top", "opposite_charge_of_the_moved_ions_e": 2}, "levels_eV": {"the_top's_vacuum_over_the_bottom's": {"r²SCAN+rVV10": 0.02, "r²SCAN": 0.02, "PBEsol": 0.01, "LDA": 0.0}, "about_the_edges": "Against the vacuum beside each face. The film's own edges are its last filled and first empty levels, wherever in the film they lie.", "the_film's_own_edges": {"r²SCAN+rVV10": {"top": {"ionisation_energy": 6.95, "electron_affinity": 2.5}, "bottom": {"ionisation_energy": 6.93, "electron_affinity": 2.48}, "gap": 4.45}, "one-shot HSE06": {"top": {"ionisation_energy": 7.7, "electron_affinity": 2.03}, "bottom": {"ionisation_energy": 7.68, "electron_affinity": 2.01}, "gap": 5.66}}}, "r²SCAN+rVV10_structure": {"about": "Coordinations are Hoppe's effective ones, with their weighted bond lengths. An anion's charge is Bader's, with its hydrogens'. A face's anions are those down to 1.2 Å under its outer layer of cations.", "space_group_within_0.05_A": "P1", "its_cut_leaves_two_like_faces": false, "the_crystal": {"coordination": 6.8, "bond_A": 2.134, "bader_charge_e": 2.67, "anions": ["8 O on 3 cations at 2.08 Å, -1.32 e", "8 O on 4 cations at 2.19 Å, -1.35 e"]}, "layers_of_cations_from_the_top": {"coordination": [5.7, 6.8, 6.8, 6.8, 5.7], "bond_A": [2.111, 2.127, 2.124, 2.124, 2.101], "bader_charge_e": [2.63, 2.66, 2.66, 2.66, 2.63]}, "spacings_between_them_A": [2.98, 2.956, 2.967, 2.962], "their_changes_from_the_crystal's_percent": [-1.1, -1.9, -1.5, -1.7], "each_face's_anions_and_any_foreign_ones_inside": {"top": ["2 O on 2 cations at 1.99 Å, -1.25 e", "8 O on 3 cations at 2.16 Å, -1.34 e", "4 O on 4 cations at 2.17 Å, -1.33 e"], "bottom": ["3 O on 2 cations at 2.00 Å, -1.27 e", "7 O on 3 cations at 2.14 Å, -1.33 e", "5 O on 4 cations at 2.17 Å, -1.34 e"]}, "cell_A": [[7.132, 0.0, 0.0], [7.132, 12.353, 0.0], [0.0, 0.0, 28.3]], "fractional_positions": {"O": "0.6305 0.5062 0.7531; 0.3689 0.0078 0.7424; 0.0260 0.7476 0.7409; 0.9796 0.2428 0.7379; 0.5472 0.7254 0.7366; 0.5104 0.2247 0.7337; 0.2285 0.5399 0.7327; 0.9959 0.9943 0.7190; 0.9657 0.4983 0.7004; 0.6869 0.8303 0.6874; 0.6444 0.3349 0.6844; 0.2224 0.7967 0.6778; 0.1877 0.3009 0.6776; 0.6033 0.0405 0.6755; 0.5284 0.5452 0.6655; 0.1161 0.1255 0.6644; 0.0443 0.6633 0.6526; 0.6681 0.6837 0.6385; 0.7152 0.1749 0.6381; 0.3484 0.9147 0.6371; 0.3190 0.4189 0.6344; 0.8578 0.3926 0.6259; 0.8872 0.8864 0.6255; 0.3473 0.1670 0.5984; 0.3330 0.6704 0.5892; 0.0193 0.0008 0.5813; 0.0035 0.5049 0.5801; 0.5461 0.9672 0.5750; 0.5308 0.4701 0.5718; 0.9319 0.2130 0.5702; 0.9161 0.7106 0.5641; 0.4556 0.3034 0.5606; 0.4650 0.8067 0.5595; 0.0445 0.3488 0.5335; 0.0491 0.8481 0.5332; 0.6794 0.0856 0.5312; 0.6715 0.5868 0.5297; 0.2168 0.0612 0.5200; 0.2077 0.5620 0.5181; 0.6838 0.3400 0.4927; 0.6862 0.8402 0.4902; 0.3526 0.1755 0.4769; 0.3508 0.6767 0.4744; 0.8746 0.1433 0.4700; 0.8709 0.6431 0.4673; 0.2759 0.8849 0.4652; 0.2654 0.3841 0.4649; 0.7990 0.4739 0.4554; 0.8081 0.9739 0.4551; 0.4143 0.0155 0.4285; 0.3905 0.5193 0.4280; 0.0158 0.2567 0.4257; 0.0107 0.7580 0.4239; 0.5528 0.2370 0.4153; 0.5483 0.7363 0.4135; 0.0334 0.0108 0.3908; 0.0170 0.5109 0.3874; 0.6792 0.3458 0.3709; 0.6904 0.8502 0.3675; 0.2075 0.8157 0.3636; 0.2054 0.3128 0.3627; 0.6103 0.5595 0.3614; 0.6331 0.0738 0.3595; 0.1839 0.1323 0.3548; 0.1483 0.6402 0.3505; 0.3386 0.9299 0.3226; 0.3394 0.4280 0.3214; 0.7356 0.6891 0.3210; 0.8368 0.1755 0.3183; 0.8584 0.4066 0.3121; 0.8866 0.9123 0.3078; 0.3639 0.6826 0.2819; 0.4993 0.2505 0.2700; 0.5040 0.0256 0.2691; 0.0113 0.5071 0.2646; 0.1031 0.2364 0.2629; 0.5187 0.4874 0.2608; 0.0174 0.0165 0.2587; 0.9590 0.7340 0.2569; 0.4683 0.8284 0.2469", "Hf": "0.3778 0.6333 0.7219; 0.3245 0.1440 0.7116; 0.8876 0.6579 0.7095; 0.3725 0.8828 0.7092; 0.8330 0.1645 0.7065; 0.8251 0.4045 0.7055; 0.3196 0.3907 0.7047; 0.9036 0.8845 0.6993; 0.6908 0.8100 0.6105; 0.6664 0.3209 0.6076; 0.6890 0.0549 0.6053; 0.6716 0.5606 0.6040; 0.1790 0.3326 0.6021; 0.2109 0.8282 0.6019; 0.2140 0.0667 0.5982; 0.1971 0.5736 0.5961; 0.0054 0.4937 0.5041; 0.0165 0.9897 0.5041; 0.0242 0.2286 0.5007; 0.0227 0.7308 0.4985; 0.5409 0.0015 0.4980; 0.5292 0.5041 0.4971; 0.5461 0.2422 0.4944; 0.5472 0.7428 0.4934; 0.3619 0.1621 0.4016; 0.3453 0.6666 0.3994; 0.3528 0.4040 0.3966; 0.3679 0.9025 0.3952; 0.8812 0.1726 0.3928; 0.8664 0.6768 0.3899; 0.8772 0.4136 0.3896; 0.8843 0.9155 0.3866; 0.6459 0.3427 0.2976; 0.6839 0.5713 0.2925; 0.7112 0.0787 0.2898; 0.1747 0.3477 0.2890; 0.6789 0.8396 0.2885; 0.1825 0.0901 0.2874; 0.2173 0.8485 0.2865; 0.1895 0.5950 0.2829"}}, "notes_on_the_results": {"doubts": ["This film has left the phase that it was cut from, so its values are those of what it became, and its energy for each area isn't that phase's surface energy. ", "The bare film leaves this phase, so the energy of the change from it includes that, and is only rough. "]}, "run_times": ["a crystal's r²SCAN+rVV10 relaxation in VASP, with steps from PET-MAD, 6 runs (12 atoms): 264 to 519 s each on 8 vCPUs (AMD EPYC).", "a search of the faces with the learned potential PET-MAD, 5 runs (60 to 120 atoms): 527 to 1,937 s each on 16 vCPUs (AMD EPYC, Intel Xeon).", "a film's r²SCAN+rVV10 relaxation in VASP, with steps from PET-MAD, 10 runs (120 atoms): 737 to 2,302 s each on 32 vCPUs (AMD EPYC, Intel Xeon).", "relaxations with the learned potential PET-MAD (120 atoms): 82 s on 8 vCPUs (Intel Xeon).", "a film's single points in VASP, in r²SCAN+rVV10, r²SCAN, PBEsol and the LDA, with Bader's charges by critic2 (120 atoms): 1,771 s on 32 vCPUs (AMD EPYC).", "a film's one-shot HSE06 single point in VASP, after one in r²SCAN+rVV10 (120 atoms): 1,745 s on 32 vCPUs (Intel Xeon).", "a crystal's single points in VASP, in r²SCAN+rVV10, r²SCAN, PBEsol and the LDA, with Bader's charges by critic2, 3 runs (12 to 24 atoms): 163 to 536 s each on 8 vCPUs (AMD EPYC).", "a crystal's one-shot HSE06 single point in VASP, after one in r²SCAN+rVV10 (24 atoms): 266 s on 16 vCPUs (AMD EPYC).", "a crystal's one-shot HSE06 single point in VASP, after one in r²SCAN+rVV10, 3 runs (12 atoms): 122 to 170 s each on 8 vCPUs (AMD EPYC).", "a crystal's r²SCAN+rVV10 relaxation in VASP, with steps from PET-MAD, 3 runs (12 to 24 atoms): 415 to 482 s each on 16 vCPUs (AMD EPYC).", "a crystal's single points in VASP, in r²SCAN+rVV10, r²SCAN, PBEsol and the LDA, with Bader's charges by critic2 (12 atoms): 176 s on 16 vCPUs (AMD EPYC).", "a film's r²SCAN+rVV10 relaxation in VASP, with steps from PET-MAD, 7 runs (60 atoms): 763 to 2,321 s each on 16 vCPUs (AMD EPYC).", "a film's single points in VASP, in r²SCAN+rVV10, r²SCAN, PBEsol and the LDA, with Bader's charges by critic2 (60 atoms): 1,233 s on 16 vCPUs (AMD EPYC).", "a film's one-shot HSE06 single point in VASP, after one in r²SCAN+rVV10 (60 atoms): 1,154 s on 16 vCPUs (AMD EPYC)."]}